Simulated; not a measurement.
{"series": "Sharp joins with Pt(111)", "what_changes": "the other conductor, and with it the match of the lattices", "about": "These values are gathered from the members' own records, and the series may have further members that aren't given here. A pair of members is compared in the methods that have both. The methods disagree on it if two put it in opposite orders, each by more than any stated margin, and it's otherwise too close to tell if one is within that margin. Signs are counted likewise. A percentage is null where the mean size is within the margin. Agreement between methods doesn't show that they're right.", "quantities": [{"quantity": "the specific resistance at 300 K, in fΩ m²", "methods_and_checks": ["Landauer transmission at zero bias between perfect leads, by plane-wave DFT, with every method on one structure. The value is 1/G − (1/G₁ + 1/G₂)/2, where G₁ and G₂ are the ballistic conductances of the two leads alone. This method missed its lab check. On sharp joins of 27 pairs of elemental metals, the main method differed from the resistances measured in cold, mostly sputtered multilayers by a factor of 1.8 on average, with 16 too high, and several off by over threefold. A magnet counted by a quarter of the sum of its two spins' resistances. Without the 4 pairs that mix most in those samples the mean factor was 1.6. Where two pairs' measurements differ by over 75%, it ordered them rightly 83% of the time. Through a layer of h-BN it was many orders of magnitude under the one measurement, whose transferred sheet may not have been in clean contact. We found no usable measurement for a conducting liner, a residue or a compound's join."], "members": [{"member": "Cu(111)"}, {"member": "Ir(111)"}, {"member": "Rh(111)"}, {"member": "W(110)"}]}, {"quantity": "the work of adhesion (the least, where several interfaces were parted), in J/m²", "methods_and_checks": ["Plane-wave DFT, at 0 K, with the other methods as single points. Works of adhesion missed our lab check, on 12 similar pairs, nearly all with Cu. Clean cells at 0 K differed from the measurements, most of which were made hot, by 99% of their size on average (10 too high)."], "members": [{"member": "Cu(111)"}, {"member": "Ir(111)"}, {"member": "Rh(111)"}, {"member": "W(110)"}]}]}